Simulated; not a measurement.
{"property": "how strain changes a hop's barrier", "host": "monoclinic ZrO2", "formula": "ZrO2", "defect": "an interstitial B", "symbol": "B_i", "method": "Plane-wave PAW DFT, in a supercell of 144 sites with one k-point away from Γ, Gaussian smearing of 0.01 eV and no symmetry, at 0 K and without vibrations, dispersion or spin–orbit coupling. The starts are the lowest form and the highest saddle of the lowest path for long-range travel that a search with elastic bands had found in r²SCAN, without strain and with an older build. r²SCAN relaxed the atoms to 0.005 eV/Å without strain, and to 0.01 at each strain of the series. The saddle, to twice those forces, came from a minimum-mode search that tested its curvature and order once but not its ends, and was mostly followed by relaxations across that mode and our own Newton steps along it. HSE06 and PBEsol each moved the atoms again, without strain. Each method has its own lattice and elastic constants, and its cutoff's middle is 570 eV in r²SCAN, 510 eV in HSE06 and 510 eV in PBEsol. Each relaxed cell was searched for lower electronic states. A strained one starts from the unstrained structure and magnetic order, so another form may come lower under strain. Dipoles come from the stress less the perfect supercell's, averaged over the defect's own symmetry. Charged formation energies have Kumagai and Oba's correction, with r²SCAN's static permittivity and its slope in the strain. Their dipoles take the band edge's own slope, in place of the program's estimated offset. A barrier is a plain difference of energies.", "known_error": "This kind missed its check against measurements. The main methods missed five measured migration volumes, all small, by 93% of their mean size on average. Only one was in a host with a gap, germanium, where r²SCAN has the right sign but over twice the size. No saddle's anisotropy was checked. A migration volume can depend on the supercell's size, mostly in oxides and Ge. In r²SCAN a larger supercell changed 13 of 77 migration volumes by over 10% and 0.5 Å³, with a median of 19% among those. Ten of them were among the 32 in oxides, and two among the five in Ge.", "definitions": "Strain and stress are positive in tension. The conventional cell's a lies along x and its b in the plane of x and y, and tensors are listed as xx, yy, zz, yz, xz and xy. The elastic dipole is minus the formation energy's slope in the strain, with the atoms' chemical potentials fixed. The relaxation volume is that energy's slope in the pressure, where 1 Å³ is 6.24 meV/GPa. It's the crystal's change of volume at a fixed number of sites. An atom's listed neighbours are only its nearest, and may leave out bonds that are over about a tenth longer. A charged defect's values depend on where its electrons go, and have the Fermi level tied to the valence band's top unless they name the conduction band. Where a strain splits either edge, dipoles and slopes take its mean. The barrier is the saddle's energy over the lowest form's, which needn't lie beside it, and leaves out the defect's formation. The migration dipole is the saddle's less the mean over the lowest form's orientations, and a positive migration volume means that pressure raises the barrier. Under biaxial strain the crystal is a film on the named plane with a free face, and under uniaxial stress a bar along the named direction with free sides, both by linear elasticity.", "notes": ["Another form lay within 0.15 eV of the lowest, and could fall below it under strain.", "This charge needn't be the stable one at a given Fermi level.", "The series changes the barrier by more than the margin at which the search met another saddle on this path. No such rival was strained, so at the larger strains this needn't be the barrier to travel.", "Without strain, one such path runs only along one line, or any equivalent one, and the search found none as low that spreads further."], "host_crystal": {"space_group": "P2_1/c", "a_b_c_Å": {"r²SCAN": [5.153, 5.225, 5.33], "HSE06": [5.15, 5.197, 5.323], "PBEsol": [5.128, 5.211, 5.296]}, "β_in_r²SCAN_degrees": 99.4, "volume_per_atom_Å3": {"r²SCAN": 11.8, "HSE06": 11.71, "PBEsol": 11.63}, "bulk_modulus_GPa": {"r²SCAN": 176, "HSE06": 203, "PBEsol": 170}, "elastic_constants_in_r²SCAN_GPa": {"C11": 320, "C12": 175, "C13": 88, "C15": 48, "C22": 399, "C23": 166, "C25": -6, "C33": 248, "C35": 9, "C44": 86, "C46": -10, "C55": 89, "C66": 130}, "band_gap_eV": {"r²SCAN": 4.15, "HSE06": 5.3, "PBEsol": 3.59}, "gap_under_pressure_meV_per_GPa": {"r²SCAN": 0.8, "HSE06": -3.6, "PBEsol": 6.0}}, "lowest_form": {"charge": 3, "net_spin_μB": 0, "structure_in_r²SCAN": {"point_group_within_0.1_Å": "1", "in_words": "One B lies between the sites, with 4 O at 1.43 to 1.52 Å. The host's other largest moves are O by 0.37 Å, O by 0.36 Å, O by 0.33 Å and Zr by 0.32 Å.", "nearest_atoms_Å": ["B 0.00 0.00 0.00", "O 0.59 -0.74 1.07", "O -1.35 -0.38 -0.40", "O 0.10 1.46 0.25", "O 0.93 -0.10 -1.20", "Zr 2.20 0.79 0.49"]}, "Bader_charges_and_volumes_in_r²SCAN": "B +2.40 e and 1.1 Å³; the perfect host's O -1.34 e and 12.7 Å³; the perfect host's Zr +2.69 e and 10.0 Å³", "elastic_dipole_eV": {"r²SCAN": [-0.6, 13.5, 12.5, -3.4, 4.1, 5.6], "HSE06": [1.1, 13.0, 17.0, -3.3, 3.9, 5.7], "PBEsol": [-1.9, 13.9, 9.9, -3.3, 4.2, 5.1]}, "relaxation_volume_Å3": {"r²SCAN": 5.3, "HSE06": 7.4, "PBEsol": 3.3}, "relaxation_volume_with_the_Fermi_level_at_the_conduction_band_Å3": {"r²SCAN": 5.6, "HSE06": 5.7, "PBEsol": 6.2}}, "saddle": {"charge": 3, "net_spin_μB": 0, "structure_in_r²SCAN": {"point_group_within_0.1_Å": "1", "in_words": "One B lies between the sites, with 3 O at 1.40 to 1.43 Å. The host's other largest moves are O by 0.66 Å, O by 0.57 Å and O by 0.46 Å.", "nearest_atoms_Å": ["B 0.00 0.00 0.00", "O 0.80 -0.85 -0.78", "O 0.52 0.24 1.27", "O -1.41 -0.18 0.01", "O 0.26 1.50 -1.38"]}, "Bader_charges_and_volumes_in_r²SCAN": "B +2.37 e and 1.4 Å³", "elastic_dipole_eV": {"r²SCAN": [-6.4, 16.7, -0.1, 4.7, 2.5, -2.0], "HSE06": [-4.3, 17.1, 4.5, 5.1, 2.0, -2.0], "PBEsol": [-6.6, 16.3, -0.8, 4.3, 2.9, -2.3]}, "relaxation_volume_Å3": {"r²SCAN": -2.9, "HSE06": 1.7, "PBEsol": -3.5}, "relaxation_volume_with_the_Fermi_level_at_the_conduction_band_Å3": {"r²SCAN": -2.5, "HSE06": 0.0, "PBEsol": -0.7}}, "hop": {"largest_moves_between_its_ends": "B by (0.3, 1.0, -0.9) Å and O by (-0.1, -0.4, 0.7) Å", "barrier_eV": {"r²SCAN": 0.58, "HSE06": 0.74, "PBEsol": 0.56}, "migration_dipole_eV": {"r²SCAN": [-5.8, 3.2, -12.6, 4.7, -1.6, -2.0], "HSE06": [-5.4, 4.1, -12.5, 5.1, -1.9, -2.0], "PBEsol": [-4.7, 2.4, -10.7, 4.3, -1.4, -2.3]}, "migration_volume_Å3": {"r²SCAN": -8.1, "HSE06": -5.7, "PBEsol": -6.9}, "slopes_of_the_barrier": {"meV_per_%_of_biaxial_strain": {"(0 0 1)": {"r²SCAN": -107, "HSE06": -114, "PBEsol": -86}}, "meV_per_%_of_strain_under_uniaxial_stress": {"[1 0 0]": {"r²SCAN": 56, "HSE06": 44, "PBEsol": 41}}}, "classical_rates_with_an_assumed_prefactor_of_1e13_per_s": {"at_400_°C": {"log10_of_hops_per_s": {"r²SCAN": 8.6, "HSE06": 7.4, "PBEsol": 8.8}, "factor_at_1_GPa_of_pressure": {"r²SCAN": 2.4, "HSE06": 1.8, "PBEsol": 2.1}, "range_of_the_methods_in_decades": 1.3}}}, "agreement_of_the_methods": "Each of the defect's volumes and slopes has 3 methods. Of the 7 that aren't close to zero, they differ on the sign of 2 (the volume of the saddle and the volume of the saddle at the conduction band), and their range is a median 31% of the largest size.", "series_in_r²SCAN": {"hydrostatic_pressure": {"volume_change_%": [-1.5, 0.0, 1.5], "pressure_GPa": [2.44, 0.0, -2.84], "lowest_form": {"mean_distance_from_B_to_its_4_nearest_O_Å": [1.472, 1.474, 1.476]}, "saddle": {"mean_distance_from_B_to_its_3_nearest_O_Å": [1.401, 1.407, 1.413]}, "barrier_eV": [0.453, 0.582, 0.712]}, "biaxial_strain_on_(0 0 1)": {"strain_%": [-2.0, -1.0, 0.0, 1.0, 2.0], "stress_GPa": [-7.99, -4.03, 0.0, 3.92, 7.67], "volume_change_per_unit_strain": 0.99, "lowest_form": {"mean_distance_from_B_to_its_4_nearest_O_Å": [1.466, 1.47, 1.474, 1.477, 1.48]}, "saddle": {"mean_distance_from_B_to_its_3_nearest_O_Å": [1.402, 1.404, 1.407, 1.409, 1.412]}, "barrier_eV": [0.833, 0.694, 0.582, 0.476, 0.372]}, "uniaxial_stress_along_[1 0 0]": {"strain_%": [-1.0, 0.0, 1.0], "stress_GPa": [-2.08, 0.0, 2.22], "volume_change_per_unit_strain": 0.52, "lowest_form": {"mean_distance_from_B_to_its_4_nearest_O_Å": [1.473, 1.474, 1.474]}, "saddle": {"mean_distance_from_B_to_its_3_nearest_O_Å": [1.405, 1.407, 1.41]}, "barrier_eV": [0.524, 0.582, 0.635]}}, "run_times": ["r²SCAN relaxation and search for lower states of the perfect supercell, in the DFT code (144 atoms): 147 s on 8 vCPUs (AMD EPYC).", "r²SCAN relaxation and search for lower states, in the DFT code (145 atoms): 161 s on 8 vCPUs (AMD EPYC).", "r²SCAN relaxations and searches for lower states under strain of the perfect supercell, in the DFT code, 3 runs (144 atoms): 333 to 593 s each on 8 vCPUs (AMD EPYC).", "r²SCAN relaxations and searches for lower states under strain, in the DFT code (145 atoms): 1,197 s on 8 vCPUs (AMD EPYC).", "r²SCAN saddle search and search for lower states, in the DFT code (145 atoms): 660 s on 8 vCPUs (AMD EPYC).", "r²SCAN saddle searches and searches for lower states under strain, in the DFT code (145 atoms): 1,836 s on 8 vCPUs (AMD EPYC).", "HSE06 relaxation and search for lower states of the perfect supercell, in the DFT code (144 atoms): 37 s on one H200.", "HSE06 relaxation and search for lower states, in the DFT code (145 atoms): 62 s on one H100.", "HSE06 saddle search and search for lower states, in the DFT code (145 atoms): 44 s on one H200.", "PBEsol relaxation and search for lower states of the perfect supercell, in the DFT code (144 atoms): 89 s on 8 vCPUs (AMD EPYC).", "PBEsol relaxation and search for lower states, in the DFT code (145 atoms): 80 s on 8 vCPUs (AMD EPYC).", "PBEsol saddle search and search for lower states, in the DFT code (145 atoms): 102 s on 8 vCPUs (AMD EPYC)."]}